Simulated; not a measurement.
{"material": "ZrO2 with La on 6.25% of the cation sites and Nb on 6.25% of the cation sites, as a (001) film at +2% biaxial strain", "series": ["Fluorite oxides with 2 La on cation sites and 2 Nb on cation sites, in a cell of 32 formula units, as a (001) film at +2% strain: the host changes", "ZrO2 with 2 X on cation sites and 2 Nb on cation sites, in a cell of 32 formula units, as a (001) film at +2% strain: the element X changes", "ZrO2 with 2 La on cation sites and 2 Nb on cation sites, in a cell of 32 formula units, as a (001) film: the strain changes"], "method": "Plane-wave PAW DFT in our DFT code, with static nuclei, in a neutral periodic cell of 32 formula units, Zr28La2Nb2O64. Structures were searched with the learned potential PET-MAD, which also proposed the steps, and relaxed on r²SCAN+rVV10's forces at the k-point (¼, ¼, ¼). Values in r²SCAN, PBEsol and LDA are each relaxed again in that functional, on its own lattice, and HSE06's are single points on the r²SCAN+rVV10 structures. Energies, gaps and charges are taken on four k-points that include Γ, after a search for lower electronic states, which also tries spin in the main method, and in the others if the gap is narrow. A gap is between the last filled and the first empty level there, a defect's included. The smooth cutoff is centred at 570 eV, or 510 eV in HSE06. The film is a bulk cell with no surfaces, whose plane is held at this strain from the same composition's stress-free polar phase (positive is tensile). It can stretch and shear out of that plane. The polar phase's long axis is a, its polar and spacer layers alternate along b, and its polar axis is c. Space groups are those of the pure oxides. The starting state was tested for a plateau by relaxing its atoms further, towards 0.001 eV/Å, and then its cell if they moved, and any fall of over 0.5 meV per formula unit was kept. The reversed states and any minimum on a route weren't tested so. The cations are in one fixed quasi-random arrangement. Coordinations are Hoppe's effective ones, with their weighted bond lengths. The dopants' and vacancies' sites aren't searched again in the reversed state, so it can differ in energy. Uniform reversal is a climbing elastic band on which the rows of anions along c are held in step, as is the ions' net shift along a and b. The atoms are otherwise free. A barrier is its top over the starting state. That top wasn't tested for a second unstable direction, so a lower way may lie beside it. The polarisation is half the charge that a reversal moves along c, by Berry phases. Those phases, and the images' and the reversed state's energies, are at (¼, ¼, ¼). The steepest slope is the field along c at which the band's own path would run downhill throughout. Nothing is relaxed in a field, so it only estimates the intrinsic coercive field. Real films switch by nuclei and moving walls, at lower fields. The free path holds no atoms, and its barrier depends on the cell's size. It was searched with PET-MAD, on which its way between the saddles rests. The other methods have only the saddle that is highest in the main one.", "known_errors": ["The checks against measurements give mean differences, for r²SCAN+rVV10 unless another method is named. Our marks were set beforehand. A value's is in brackets, and changes between compositions or stresses have to be within 50% of their size, with 80% going the right way.", "The polarisation by the tetragonal route, against spontaneous ones inferred from Y-doped HfO2 films: 12% off on 3 values (mark 20%). This met our marks.", "That polarisation, against √3 times the remanent one of (111) HfO2 films with Ce, Y or Zr: 2.1 times as large on 5 values (mark 20%); the changes are 46% off; 2 of 2 go the right way. This missed our marks. A remanent value counts only the part of a film that is polar and switches.", "The steepest slope of a uniform reversal's energy against its polarisation, on the route where it's least, against the coercive fields along c of (111) HfO2 films with Ce, Y or Zr: 7.7 times as large on 5 values (mark 50%). This missed our marks. Films switch by nuclei and moving walls.", "Barriers have no measured values. Other dopants weren't checked, nor the effects of vacancies or strain.", "VASP's r²SCAN+rVV10 differs by 4% on 22 barriers (of 74 meV per formula unit on average).", "In undoped crystals, on 24 barriers (of 106 meV per formula unit on average), the differences from the RPA are 5% for r²SCAN+rVV10, 7% for r²SCAN, 5% for PBEsol, 9% for LDA and 12% for HSE06.", "The free path is searched twice, the second time harder, and the lower sound one is kept. ", "Our DFT code warns that the Berry phases' mesh is coarse, but 2×2×4 k-points changed 15 polarisations by 0.3% at most.", "Another quasi-random arrangement of the dopants changed 48 uniform barriers by 11% on average, and 37 meV per formula unit at most."], "doubts": ["Some of these results are doubtful; see the notes after them."], "starting_state": {"r²SCAN+rVV10": {"a_b_c_A": [5.399, 5.199, 5.061], "angles_deg": [89.5, 89.8, 90.0], "volume_per_cation_site_A3": 35.51, "by_element": {"La": {"coordination": 6.9, "bond_A": 2.399, "bader_charge_e": 2.16}, "Zr": {"coordination": 6.4, "bond_A": 2.153, "bader_charge_e": 2.69}, "Nb": {"coordination": 5.6, "bond_A": 2.019, "bader_charge_e": 2.86}, "O": {"coordination": 3.2, "bond_A": 2.148, "bader_charge_e": -1.33}}, "mean_anion_shifts_from_fluorite_A": {"tetragonal_along_a": 0.384, "polar_along_c": 0.243, "antipolar_along_c": 0.244}, "mean_stress_in_the_plane_GPa": 7.0}, "gap_eV": {"r²SCAN+rVV10": 3.6, "HSE06": 4.69}}, "uniform_reversal": {"by the tetragonal structure": {"motion": "The threefold oxygens go back through their fluorite sites, and the same layers end polar.", "barrier_meV_per_formula_unit": {"r²SCAN+rVV10": 15.5, "PBEsol": 18.2, "HSE06": 12.9}, "polarisation_uC_per_cm2": {"r²SCAN+rVV10": 41.5, "r²SCAN": 36.8, "PBEsol": 42.6, "LDA": 47.2}, "reversed_state's_energy_meV_per_formula_unit": {"r²SCAN+rVV10": -5.8, "r²SCAN": -6.1, "PBEsol": -5.6, "LDA": -5.6}, "no_field": "In r²SCAN+rVV10, r²SCAN, PBEsol and LDA the band takes another way, or is too irregular for one.", "r²SCAN+rVV10": {"tetragonal_minimum": "none, so the band may pass by other structures", "note": "A structure on the way lies below both polar states, so they're only metastable against it.", "anions'_mean_travel_against_the_cations_A": 0.488, "effective_charge_of_an_anion_over_that_travel_e": -1.89, "images": {"charge_switched_uC_per_cm2": [0.0, 4.7, 9.5, 14.6, 16.9, 24.4, 31.0, 36.0, 39.1, 42.0, 41.7, 41.8, 41.9, 41.5, 41.3, 41.4, 42.1, 43.4, 45.7, 50.0, 57.2, 64.2, 70.8, 77.0, 83.0], "energy_meV_per_formula_unit": [0.0, 2.9, 8.0, 11.1, 11.1, 6.5, -5.6, -20.9, -33.5, -37.8, -29.9, -18.6, -8.7, -2.2, 0.8, 0.9, 2.6, 6.4, 10.0, 13.0, 15.3, 13.1, 5.9, -2.1, -5.8], "largest_force_left_eV_per_A": 0.07}}, "top": {"r²SCAN+rVV10": {"a_b_c_A": [5.399, 5.199, 5.071], "angles_deg": [90.3, 89.7, 90.0], "volume_per_cation_site_A3": 35.59, "by_element": {"La": {"coordination": 7.4, "bond_A": 2.422, "bader_charge_e": 2.17}, "Zr": {"coordination": 5.9, "bond_A": 2.132, "bader_charge_e": 2.69}, "Nb": {"coordination": 4.8, "bond_A": 1.959, "bader_charge_e": 2.85}, "O": {"coordination": 2.8, "bond_A": 2.125, "bader_charge_e": -1.33}}, "mean_anion_shifts_from_fluorite_A": {"tetragonal_along_a": 0.351, "polar_along_c": -0.087, "antipolar_along_c": -0.107}, "mean_stress_in_the_plane_GPa": 5.8}, "gap_eV": {"r²SCAN+rVV10": 3.76, "HSE06": 4.87}}}, "with the layers changing roles": {"motion": "The spacer layers turn polar as the polar ones turn into spacers. Halfway is the Pbcn structure, or the tetragonal one where the antipolar shift vanishes.", "barrier_meV_per_formula_unit": {"r²SCAN+rVV10": 11.1, "r²SCAN": 2.5, "PBEsol": 10.7}, "HSE06_along_the_band": {"about": "The r²SCAN+rVV10 top is image 4, where the start is 0. HSE06 was run on each inner image whose r²SCAN+rVV10 energy over the start is positive and exceeds 80% of HSE06's at that top, and its highest counts as its top. Its own path wasn't relaxed.", "energy_by_image_meV_per_formula_unit": {"1": -1.9, "2": -1.9, "3": -1.9, "4": -3.3, "5": -7.2, "6": -13.7, "7": -22.2, "17": -7.8, "18": -2.2, "19": -1.7}}, "polarisation_uC_per_cm2": {"r²SCAN+rVV10": 41.9, "r²SCAN": 37.5, "PBEsol": 43.0, "LDA": 47.5}, "steepest_slope_as_a_field_there_and_back_MV_per_cm": {"r²SCAN+rVV10": [14.0, 17.6], "r²SCAN": [16.1, 20.3], "PBEsol": [17.3, 23.7]}, "reversed_state's_energy_meV_per_formula_unit": {"r²SCAN+rVV10": -3.0, "r²SCAN": -2.5, "PBEsol": -3.1, "LDA": -3.2}, "no_field": "In LDA the band takes another way, or is too irregular for one.", "antipolar_shift_near_halfway_A": {"r²SCAN+rVV10": 0.21, "r²SCAN": 0.22, "PBEsol": 0.21, "LDA": 0.23}, "r²SCAN+rVV10": {"note": "A structure on the way lies below both polar states, so they're only metastable against it.", "anions'_mean_travel_against_the_cations_A": 0.491, "effective_charge_of_an_anion_over_that_travel_e": -1.89, "images": {"charge_switched_uC_per_cm2": [0.0, 3.7, 7.4, 11.6, 15.9, 20.1, 24.4, 28.5, 32.6, 36.8, 39.7, 43.5, 47.8, 53.0, 57.0, 59.6, 62.9, 66.8, 70.9, 75.5, 79.7, 83.7], "energy_meV_per_formula_unit": [0.0, 2.0, 5.7, 9.3, 11.1, 10.4, 6.7, 0.1, -9.7, -22.4, -34.3, -38.0, -30.2, -26.1, -23.7, -15.8, -6.5, 1.7, 5.0, 3.1, -0.8, -3.0], "largest_force_left_eV_per_A": 0.08}}, "top": {"r²SCAN+rVV10": {"a_b_c_A": [5.399, 5.199, 5.103], "angles_deg": [89.5, 92.6, 90.0], "volume_per_cation_site_A3": 35.77, "by_element": {"La": {"coordination": 7.0, "bond_A": 2.4, "bader_charge_e": 2.17}, "Zr": {"coordination": 6.0, "bond_A": 2.129, "bader_charge_e": 2.69}, "Nb": {"coordination": 4.9, "bond_A": 1.957, "bader_charge_e": 2.85}, "O": {"coordination": 2.9, "bond_A": 2.122, "bader_charge_e": -1.33}}, "mean_anion_shifts_from_fluorite_A": {"tetragonal_along_a": 0.387, "polar_along_c": 0.148, "antipolar_along_c": 0.194}, "mean_stress_in_the_plane_GPa": 3.9}, "gap_eV": {"r²SCAN+rVV10": 3.76, "HSE06": 4.86}}}, "across the cation planes": {"motion": "The threefold oxygens go on through a plane of cations, by the Pbcm structure. That moves charge the opposite way to the other two routes.", "barrier_meV_per_formula_unit": {"r²SCAN+rVV10": 135.9, "r²SCAN": 157.4, "PBEsol": 138.0, "LDA": 124.5, "HSE06": 179.9}, "polarisation_uC_per_cm2": {"r²SCAN+rVV10": 72.7, "r²SCAN": 76.8, "PBEsol": 72.0, "LDA": 69.3}, "steepest_slope_as_a_field_there_and_back_MV_per_cm": {"r²SCAN+rVV10": [13.2, 13.1], "r²SCAN": [14.5, 14.1], "PBEsol": [13.8, 13.8], "LDA": [13.2, 13.3]}, "reversed_state's_energy_meV_per_formula_unit": {"r²SCAN+rVV10": 0.9, "r²SCAN": 0.9, "PBEsol": 0.5, "LDA": 0.3}, "r²SCAN+rVV10": {"anions'_mean_travel_against_the_cations_A": 0.778, "effective_charge_of_an_anion_over_that_travel_e": -2.07, "images": {"charge_switched_uC_per_cm2": [0.0, 9.1, 20.7, 35.4, 52.7, 72.0, 91.9, 109.8, 124.7, 136.3, 145.3], "energy_meV_per_formula_unit": [0.0, 7.8, 34.4, 77.3, 118.8, 135.6, 118.6, 77.6, 34.6, 8.4, 0.9], "largest_force_left_eV_per_A": 0.04}}, "top": {"r²SCAN+rVV10": {"a_b_c_A": [5.399, 5.199, 4.898], "angles_deg": [90.6, 89.8, 90.0], "volume_per_cation_site_A3": 34.37, "by_element": {"La": {"coordination": 7.1, "bond_A": 2.422, "bader_charge_e": 2.15}, "Zr": {"coordination": 6.4, "bond_A": 2.165, "bader_charge_e": 2.68}, "Nb": {"coordination": 5.8, "bond_A": 2.016, "bader_charge_e": 2.85}, "O": {"coordination": 3.1, "bond_A": 2.15, "bader_charge_e": -1.33}}, "mean_anion_shifts_from_fluorite_A": {"tetragonal_along_a": 0.368, "polar_along_c": 0.609, "antipolar_along_c": 0.609}, "mean_stress_in_the_plane_GPa": 9.7}, "gap_eV": {"r²SCAN+rVV10": 3.34, "HSE06": 4.41}}}}, "easiest_uniform_route": {"r²SCAN+rVV10": "with the layers changing roles", "PBEsol": "with the layers changing roles"}, "lowest_free_path_found": {"search": "PET-MAD relaxed 14 paths, towards 3 reversed states. The one that was kept, by its r²SCAN+rVV10 top, began as the route with the layers changing roles, taken as a moving front. It has 2 high summits in PET-MAD, of which r²SCAN+rVV10 refined 1.", "barrier_meV_per_formula_unit": {"r²SCAN+rVV10": 7.3, "r²SCAN": 0.5, "PBEsol": 7.0, "LDA": 16.1}, "PET-MAD": {"deepest_well_on_the_way_under_both_polar_states_meV_per_formula_unit": 51}, "r²SCAN+rVV10": {"barrier_eV_per_cell": 0.23, "barrier_over_the_lowest_uniform_one": 0.66, "rows_of_oxygen_at_the_top": {"under a fifth of the way": 8, "on their way": 8, "over four fifths of the way": 0}}, "top": {"r²SCAN+rVV10": {"a_b_c_A": [5.399, 5.199, 5.107], "angles_deg": [89.3, 92.8, 90.0], "volume_per_cation_site_A3": 35.79, "by_element": {"La": {"coordination": 7.1, "bond_A": 2.408, "bader_charge_e": 2.17}, "Zr": {"coordination": 6.1, "bond_A": 2.13, "bader_charge_e": 2.69}, "Nb": {"coordination": 5.1, "bond_A": 1.961, "bader_charge_e": 2.86}, "O": {"coordination": 2.9, "bond_A": 2.124, "bader_charge_e": -1.33}}, "mean_anion_shifts_from_fluorite_A": {"tetragonal_along_a": 0.388, "polar_along_c": 0.141, "antipolar_along_c": 0.192}, "mean_stress_in_the_plane_GPa": 4.0}, "gap_eV": {"r²SCAN+rVV10": 3.81, "HSE06": 4.91}}}, "changes": {"from": "ZrO2 with La on 6.25% of the cation sites and Nb on 6.25% of the cation sites, as a (001) film at 0% biaxial strain", "the barrier to uniform reversal by the tetragonal structure, in meV per formula unit": {"r²SCAN+rVV10": -8.5, "PBEsol": -5.3, "HSE06": -8.4, "methods_agree_on_the_sign": "yes among these, but there is no value in r²SCAN and LDA"}, "the barrier to uniform reversal with the layers changing roles, in meV per formula unit": "Not compared, as the two cases' bands pass by different structures halfway.", "the barrier to uniform reversal across the cation planes, in meV per formula unit": {"r²SCAN+rVV10": 15.3, "r²SCAN": 23.4, "PBEsol": 13.2, "LDA": 2.9, "HSE06": 25.8, "methods_agree_on_the_sign": "yes"}, "the barrier on the lowest free path found, in meV per formula unit": {"r²SCAN+rVV10": -10.8, "r²SCAN": -15.3, "PBEsol": -10.6, "LDA": 0.4, "methods_agree_on_the_sign": "too close to tell"}, "the polarisation that reverses by the tetragonal structure, in μC/cm²": {"r²SCAN+rVV10": -9.3, "r²SCAN": -11.6, "PBEsol": -8.8, "LDA": -6.3, "methods_agree_on_the_sign": "yes"}, "the polarisation that reverses across the cation planes, in μC/cm²": {"r²SCAN+rVV10": 4.9, "r²SCAN": 7.1, "PBEsol": 4.2, "LDA": 1.7, "methods_agree_on_the_sign": "yes"}}, "r²SCAN+rVV10_structure_at_the_top_with_the_layers_changing_roles": {"cell_A": [[10.798, 0.0, 0.0], [0.0, 10.399, 0.0], [-0.463, 0.093, 10.194]], "fractional_positions": {"La": "0.0051 0.0054 0.0079; 0.5072 0.4976 0.5066", "Zr": "0.0160 0.0100 0.5059; 0.9846 0.2538 0.2617; 0.9896 0.2544 0.7601; 0.0103 0.5131 0.0029; 0.0129 0.5080 0.5039; 0.9836 0.7518 0.2664; 0.9838 0.7476 0.7531; 0.2365 0.9990 0.2571; 0.2380 0.9973 0.7596; 0.2601 0.2418 0.9995; 0.2691 0.2293 0.4986; 0.2362 0.5006 0.7602; 0.2664 0.7428 0.0116; 0.2609 0.7414 0.5008; 0.5135 0.0189 0.0020; 0.5156 0.0040 0.5008; 0.4984 0.2490 0.2541; 0.4790 0.2520 0.7628; 0.5119 0.5188 0.0022; 0.4995 0.7603 0.2581; 0.7377 0.0091 0.2540; 0.7445 0.9918 0.7644; 0.7608 0.2502 0.0023; 0.7671 0.2331 0.5083; 0.7345 0.5008 0.2572; 0.7441 0.4939 0.7571; 0.7650 0.7442 0.0017; 0.7619 0.7359 0.4999", "Nb": "0.2295 0.4929 0.2602; 0.4772 0.7569 0.7614", "O": "0.1564 0.1412 0.1348; 0.1094 0.1366 0.3775; 0.1604 0.1219 0.6214; 0.1203 0.1491 0.8710; 0.0682 0.4044 0.1717; 0.1712 0.3936 0.4082; 0.0788 0.3963 0.6636; 0.1657 0.3998 0.9165; 0.1661 0.6163 0.1276; 0.1039 0.6334 0.3773; 0.1537 0.6292 0.6256; 0.1018 0.6377 0.8790; 0.0922 0.8776 0.1778; 0.1719 0.8964 0.4224; 0.0707 0.8979 0.6697; 0.1759 0.8870 0.9103; 0.4022 0.1348 0.1226; 0.3612 0.0897 0.3822; 0.4099 0.1222 0.6244; 0.3586 0.1133 0.8784; 0.3150 0.3734 0.1648; 0.4115 0.3251 0.4046; 0.3277 0.3610 0.6567; 0.4131 0.3610 0.9163; 0.4175 0.6398 0.1231; 0.3390 0.6060 0.3670; 0.3981 0.6355 0.6442; 0.3525 0.6171 0.8841; 0.3352 0.8674 0.1584; 0.4239 0.8390 0.4207; 0.3227 0.8574 0.6615; 0.4201 0.8590 0.9047; 0.6453 0.1419 0.1260; 0.6080 0.1283 0.3743; 0.6630 0.1054 0.6185; 0.6048 0.1446 0.8778; 0.5654 0.4072 0.1667; 0.6740 0.3752 0.4011; 0.5919 0.3752 0.6815; 0.6701 0.4117 0.9270; 0.6587 0.6314 0.1200; 0.6175 0.6413 0.3696; 0.6649 0.6233 0.6297; 0.5959 0.6554 0.8727; 0.5781 0.9074 0.1633; 0.6675 0.8918 0.4098; 0.5678 0.8811 0.6723; 0.6679 0.9071 0.9248; 0.8839 0.1328 0.1397; 0.8593 0.1081 0.3850; 0.9134 0.1224 0.6292; 0.8482 0.1281 0.8706; 0.8249 0.3645 0.1625; 0.9247 0.3491 0.4210; 0.8303 0.3526 0.6621; 0.9177 0.3590 0.9148; 0.9098 0.6328 0.1226; 0.8589 0.6074 0.3775; 0.9059 0.6154 0.6261; 0.8535 0.6106 0.8802; 0.8300 0.8633 0.1629; 0.9212 0.8500 0.4237; 0.8179 0.8503 0.6590; 0.8983 0.8499 0.8940"}}, "notes_on_the_results": {"doubts": ["In r²SCAN+rVV10 the band by the tetragonal structure passes through a structure 32 meV per formula unit below both polar states. The barrier that is given counts from the start, and the climb out of that structure is larger.", "In r²SCAN the band by the tetragonal structure settled on another way than in r²SCAN+rVV10, so its top (2.5 meV per formula unit) isn't counted as this route's barrier.", "In LDA the band by the tetragonal structure settled on another way than in r²SCAN+rVV10, so its top (24.2 meV per formula unit) isn't counted as this route's barrier.", "In r²SCAN+rVV10 the band with the layers changing roles passes through a structure 35 meV per formula unit below both polar states. The barrier that is given counts from the start, and the climb out of that structure is larger.", "On the route with the layers changing roles none of HSE06's inner points lies above the start, so it's given no barrier.", "In LDA the band with the layers changing roles falls into another phase, and has its top between two forms of that, so its top (17.9 meV per formula unit) isn't counted as this route's barrier.", "In PET-MAD the free path passes through a structure 51 meV per formula unit below both polar states. The barrier that is given counts from the start, and the climb out of that structure is larger.", "The structure found as the free path's top lies no higher than an end of its path in HSE06 (-7.5 meV per formula unit), so it's no top there, and isn't given as a barrier."]}, "run_times": ["tighter r²SCAN+rVV10 relaxations of the phases in our DFT code, 5 runs (96 atoms): 56 to 93 s each on 8 vCPUs (AMD EPYC 9755, Intel Xeon).", "one route's r²SCAN+rVV10 relaxations and elastic bands in our DFT code, with starts and steps from PET-MAD, 3 runs (96 atoms): 865 to 2,215 s each on 8 vCPUs (AMD EPYC 9755).", "a search for paths with PET-MAD, and its r²SCAN+rVV10 saddles in our DFT code, 2 runs (96 atoms): 1,130 to 2,521 s each on 16 vCPUs (AMD EPYC 9755).", "r²SCAN+rVV10 single points in our DFT code, with a search for lower electronic states and Bader charges (96 atoms): 1,671 s on 8 vCPUs (AMD EPYC 9755).", "the phases, bands and saddle relaxed again in r²SCAN, in our DFT code, with steps from PET-MAD (96 atoms): 3,528 s on 8 vCPUs (AMD EPYC 9755).", "tighter r²SCAN relaxations of the phases in our DFT code (96 atoms): 233 s on 8 vCPUs (AMD EPYC 9755).", "r²SCAN single points in our DFT code, with a search for lower electronic states (96 atoms): 1,083 s on 8 vCPUs (AMD EPYC 9755).", "the phases, bands and saddle relaxed again in PBEsol, in our DFT code, with steps from PET-MAD (96 atoms): 2,682 s on 8 vCPUs (AMD EPYC 9755).", "tighter PBEsol relaxations of the phases in our DFT code (96 atoms): 169 s on 8 vCPUs (AMD EPYC 9755).", "PBEsol single points in our DFT code, with a search for lower electronic states (96 atoms): 152 s on 8 vCPUs (AMD EPYC 9755).", "the phases, bands and saddle relaxed again in LDA, in our DFT code, with steps from PET-MAD (96 atoms): 5,280 s on 8 vCPUs (AMD EPYC 9755).", "tighter LDA relaxations of the phases in our DFT code (96 atoms): 128 s on 8 vCPUs (AMD EPYC 9755).", "LDA single points in our DFT code, with a search for lower electronic states (96 atoms): 161 s on 8 vCPUs (AMD EPYC 9755).", "HSE06 single points in our DFT code, with a search for lower electronic states, 2 runs (96 atoms): 60 to 78 s each on one H100.", "r²SCAN+rVV10 single points in our DFT code, with a search for lower electronic states and Berry phases (96 atoms): 3,132 s on 8 vCPUs (AMD EPYC 9755).", "r²SCAN single points in our DFT code, with a search for lower electronic states and Berry phases (96 atoms): 3,173 s on 8 vCPUs (AMD EPYC 9755).", "PBEsol single points in our DFT code, with a search for lower electronic states and Berry phases (96 atoms): 748 s on 8 vCPUs (AMD EPYC 9755).", "LDA single points in our DFT code, with a search for lower electronic states and Berry phases (96 atoms): 925 s on 8 vCPUs (AMD EPYC 9755)."]}